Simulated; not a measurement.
{"formula": "PbAl(OH)2F3", "space_group": "P-1", "property": "dielectric response", "method": {"name": "r²SCAN perturbation theory for the field, and r²SCAN+rVV10 finite displacements for the vibrations, at 0 K", "program": "dft", "known_error": "In our tests of r²SCAN on salts of Pb or Bi, without spin–orbit coupling, the static permittivity was typically 17% from the measured one and up to 68% (12 crystals), and no electronic permittivity under 10 was compared with a measurement, but no tested crystal was molecular or hydrogen-bonded."}, "notes": ["Harmonic stretches of bonds to H lie several per cent above the real ones.", "Any group that turns in the real crystal, and would add to the static permittivity, is held here in one orientation.", "The indices and the reflectance, at normal incidence, hold well below the gap and above the vibrations, and the polarisability is by Clausius and Mossotti's relation. A single permittivity is a mean over directions, and the single index and the reflectance follow from the mean electronic permittivity. The principal indices are listed lowest first, and the birefringence is their spread.", "Tensors have x along a and y in the plane of a and b, and a Born tensor is that of the atom at its site's listed position, with a row for each direction of the field. An element's sites are numbered in the structure's order.", "The listed frequencies are harmonic, at Γ and transverse, with each degenerate set given once. Stability away from Γ wasn't calculated.", "The remaining notes are on the crystal's structure and ground state.", "The gap in r²SCAN+rVV10 is typically 20 to 30% too narrow, by our tests.", "With spin–orbit coupling a gap in r²SCAN+rVV10 is usually too narrow, so it needn't be nearer the real one than the gap without."], "values": {"static_permittivity": 11.2, "electronic_permittivity": 2.86, "ionic_permittivity": 8.32, "refractive_index": 1.69, "principal_refractive_indices": [1.663, 1.7, 1.709], "birefringence": 0.046, "reflectance_below_the_gap": 0.066, "electronic_polarisability_Å3_per_formula_unit": 8.85, "static_permittivity_tensor": [[9.9, 0.96, 1.01], [0.96, 9.94, -0.12], [1.01, -0.12, 13.7]], "electronic_permittivity_tensor": [[2.78, 0.04, 0.01], [0.04, 2.89, 0.01], [0.01, 0.01, 2.91]], "born_charges_e": [{"site": "Pb", "mean": 3.05, "tensor": [[2.76, 0.17, 0.04], [0.17, 3.05, 0.03], [0.06, 0.04, 3.36]]}, {"site": "Al", "mean": 2.91, "tensor": [[2.43, 0.09, 0.03], [0.21, 3.05, -0.11], [0.06, -0.14, 3.23]]}, {"site": "O1", "mean": -1.58, "tensor": [[-1.49, -0.07, 0.13], [0.04, -1.54, 0.15], [0.1, 0.23, -1.71]]}, {"site": "O2", "mean": -1.66, "tensor": [[-1.34, 0, -0.16], [-0.03, -1.92, -0.1], [-0.09, -0.22, -1.72]]}, {"site": "H1", "mean": 0.64, "tensor": [[1.13, -0.2, -0.1], [-0.14, 0.41, 0.06], [-0.13, 0.07, 0.37]]}, {"site": "H2", "mean": 0.59, "tensor": [[1.12, -0.2, -0.03], [-0.26, 0.36, -0.02], [-0.02, -0.03, 0.3]]}, {"site": "F1", "mean": -1.3, "tensor": [[-1.59, 0.21, 0.05], [0.2, -1.39, -0.1], [0.06, -0.14, -0.91]]}, {"site": "F2", "mean": -1.3, "tensor": [[-1.53, 0.06, 0.14], [-0.05, -0.96, 0.1], [0.06, 0.04, -1.41]]}, {"site": "F3", "mean": -1.35, "tensor": [[-1.49, -0.04, -0.11], [-0.15, -1.05, 0], [-0.11, 0.15, -1.5]]}], "infrared_active_frequencies_cm-1": [93, 109, 120, 167, 187, 194, 240, 318, 336, 365, 376, 404, 438, 485, 533, 557, 586, 602, 806, 864, 969, 1055, 3458, 3497], "permittivity_that_each_adds": [1.87, 2.18, 1.77, 0.37, 0.15, 0.27, 0.06, 0.02, 0.35, 0.08, 0.11, 0.13, 0.13, 0.06, 0.13, 0.2, 0.1, 0.15, 0.06, 0.05, 0.03, 0.03, 0.02, 0.03], "other_optical_frequencies_cm-1": [56, 74, 87, 102, 145, 174, 209, 221, 242, 276, 288, 357, 360, 374, 418, 438, 471, 535, 561, 587, 622, 825, 897, 997, 1062, 3457, 3496], "highest_polar_longitudinal_frequency_cm-1": 3565}, "measured": ["Measured: refractive index 1.691 (at 589 nm, greatest principal value, optical mineralogy).", "Measured: refractive index 1.682 (at 589 nm, middle principal value, optical mineralogy)."], "structure": {"cell": {"a": 5.047, "b": 6.154, "c": 6.784, "alpha": 104.53, "beta": 90.45, "gamma": 107.56}, "sites": [["Pb", "2i", 0.2034, 0.3164, 0.1913], ["Al", "2i", 0.1622, 0.1884, 0.6726], ["O", "2i", 0.0975, 0.8573, 0.5501], ["O", "2i", 0.0996, 0.8962, 0.1417], ["H", "2i", 0.2668, 0.8116, 0.5286], ["H", "2i", 0.2735, 0.8576, 0.1434], ["F", "2i", 0.2016, 0.4966, 0.773], ["F", "2i", 0.4233, 0.2002, 0.8625], ["F", "2i", 0.4388, 0.259, 0.5071]], "relaxed_in": "r²SCAN+rVV10", "starting_structure": "a measured one from the Crystallography Open Database"}, "ground_state": {"method": "r²SCAN+rVV10", "program": "dft", "energy_above_hull_meV_per_atom": 0, "magnetic_order": "none"}, "notes_on_the_results": {"notes": ["Light that passes straight through the layers has indices of 1.690 and 1.705, which differ by 0.015.", "For a field straight across the layers the static permittivity is 10.6. Of the 8.32 that the ions add to the mean permittivity, 2.18 comes from the vibration at 109 cm⁻¹ (kinetic energy 50% F and 31% Pb), 1.87 from that at 93 cm⁻¹ (35% Pb, 33% F, 18% Al and 13% O) and 1.77 from that at 120 cm⁻¹ (60% F and 29% Pb). The polar vibrations' mean frequency, weighted by what each adds and taken over inverse squares, is 122 cm⁻¹.", "The lowest optical vibration's kinetic energy is 97% Pb, and the highest one's 94% H.", "The structure's symmetry forbids piezoelectricity."]}, "run_times": {"this_property": ["r²SCAN+rVV10 finite-difference Γ-point phonons with their ground state (18 atoms, 60 k-points): 2.4 min on 16 vCPUs (AMD EPYC).", "r²SCAN DFPT permittivity and Born charges with their ground state (18 atoms, 60 k-points, further k-points of its own for the field's response): 13 s on 16 vCPUs (AMD EPYC).", "Together these used 42 vCPU-minutes."]}}